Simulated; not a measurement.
{"property": "hyperfine couplings of a paramagnetic defect, as ESR and ENDOR would see them", "host": "4H-SiC", "formula": "SiC", "defect": "Ga on a site of Si next to an interstitial O", "symbol": "Ga_Si–O_i", "charge": 0, "spin_S": "1/2", "lies_on": "the quasi-cubic site of Si", "method": "Every coupling is calculated by DFT, and not measured, in the plane-wave PAW program VASP 6.6.1 (a patched build), with the tensors as in Szász, Hornos, Marsman and Gali (Phys. Rev. B 88, 075202). Each is under its method's name: the screened hybrid HSE06; DD-PBE0, an unscreened hybrid with a share of 1/ε∞ = 0.151 of exact exchange (with ε∞ from r²SCAN in our DFT code); the meta-GGA r²SCAN; or the GGA PBEsol. With less exact exchange a trapped carrier tends to spread further. The cell has 160 sites, on r²SCAN's lattice from our DFT code, with the Γ point alone, a cutoff of 405 eV and the PAW files C, Ga_d_GW, O and Si_GW. The starting structure and the spin came from an earlier search over sites, shapes and spins, in r²SCAN and HSE06 in our DFT code. HSE06 relaxed it at that spin, aiming at forces under 0.05 eV/Å. Each method was then made self-consistent at that one structure and spin, from HSE06's orbitals. To show the one k-point's error, which is probably smaller in the hybrids, PBEsol was also run on a 2×2×2 Monkhorst–Pack mesh. The contact term includes VASP's perturbative term for the core's polarisation at C and O, which VASP finds with a GGA's potential in every method. It leaves out the frozen core's polarisation at Ga and Si. The calculation is scalar-relativistic, with no spin–orbit coupling, and so has no g shift and no orbital term. It has no vibrations either. Nuclear spins, moments and abundances are from EasySpin's table, after Stone (IAEA INDC(NDS)-0658 and 0650).", "lab_check": "For nuclei other than transition-metal guests' own, the method passed its check against 73 measured couplings of 45 centres: HSE06's median error in a coupling's size was 7%, with 65 within 30%. DD-PBE0's was 7%, r²SCAN's 10% and PBEsol's 19%. HSE06's median error in 16 measured quadrupole couplings' sizes was 8%, and 58 of 71 centres had the point group of their source's model. Signs weren't checked, and many of the measured values were read from abstracts or from others' tables. Another 8 measured centres have no finished calculation.", "known_error": "In tests in HSE06 on a few centres, the largest coupling of the atom with the most spin changed by up to 7% in a cell twice as large (5 centres, in SiC, AlN, Si₃N₄ and HfO₂), by up to 3% with a higher cutoff and finer grids (9 centres), and by under 1% when relaxed further (10). In the first two of those tests, weaker couplings changed by up to 11% and 6%. All of those were at the Γ point. For five more centres in smaller cells of InGaZnO₄, In₂O₃ and ZnO, three of them at a mean-value point, the higher cutoff and finer grids changed none by over 4%. In narrower gaps the spin reaches further, and the errors are larger: for Se⁺ in Si, in PBEsol, 512 sites on a mesh changed the nearest Si's coupling by about 20%, and a weaker one by over a factor of two. Each PAW file was tested on a few small radicals or free ions, against all-electron X2C in PySCF in the same functional, with the coupling's operator by our own code. Each isotope below has VASP's error in a for the worst test with s-like spin, and for the worst with pure p or d spin, whose a comes from polarisation alone, where there was such a test. Those errors are percentages of the all-electron HSE06 value, and a positive one lies on the side away from zero. With p or d spin, much of r²SCAN's and PBEsol's difference from HSE06 in a is this error in the core's treatment, so b and the atoms' spins compare the functionals more fairly. The field gradients weren't tested in that way. Quadrupole couplings of B, Zn, Ga, Ge and In may be somewhat off. Searching 61 defects again, with three times the random moves, found a lower state at 7 of their 183 stable charges (4%).", "definitions": "Couplings are for H = S·A·I, with the state's whole spin S, and include the sign of the isotope's magnetic moment. The isotropic part a is the contact term. The axial part b is half of the dipolar principal value of largest size, so an axial tensor has a + 2b along its axis and a − b across it. At g = 2, 28.0 MHz splits a line by 1 mT. Vzz is the electric field gradient's principal value of largest size, and η is |Vxx − Vyy|/|Vzz|. In the methods other than HSE06, b and Vzz are from the principal values whose axes lie nearest to HSE06's. An atom's spin is the net spin, in electrons, of all the space that is nearer to it than to any other atom, so a vacancy's is shared among its neighbours. The parts by angular momentum are those within its PAW sphere, which misses much of a diffuse orbital and can take in some of a neighbour's. Places are in Å from the defect's middle. They and the axes are in the Cartesian frame of the primitive cell below. A small v is a vacancy.", "structure_in_HSE06": {"in_words": "One O lies 0.84 Å from a 4-fold site of C, with 1 C at 1.35 Å, 1 Si at 1.65 Å and 1 Ga at 2.01 Å. One Ga lies on a 4-fold site of Si, with 4 C at 1.94 to 2.45 Å and 1 O at 2.01 Å. Those two atoms are 2.01 Å apart. Of the host's other atoms, these have drawn apart: Si–C from 1.90 to 2.63 Å.", "atoms_as_element_x_y_z_spin": ["O 0.00 -0.75 -0.66 0.10", "Ga 0.00 0.75 0.66 0.01", "C -0.01 -1.67 0.33 0.66", "Si 0.00 -1.20 -2.25 0.01", "C -1.65 1.45 -0.08 0.00", "C 1.65 1.46 -0.08 0.00", "C 0.00 0.46 2.61 0.05", "C 0.00 0.59 -2.69 0.00"]}, "spin_on_all_atoms_by_element": {"HSE06": {"C": 0.83, "Ga": 0.01, "O": 0.1, "Si": 0.07}, "DD-PBE0": {"C": 0.82, "Ga": 0.01, "O": 0.1, "Si": 0.07}, "r²SCAN": {"C": 0.84, "Ga": 0.01, "O": 0.1, "Si": 0.06}, "PBEsol": {"C": 0.8, "Ga": 0.01, "O": 0.1, "Si": 0.09}, "PBEsol on the mesh": {"C": 0.79, "Ga": 0.01, "O": 0.1, "Si": 0.09}}, "isotopes": {"¹⁷O": {"I": "5/2", "γ/2π_MHz/T": -5.774, "Q_barn": -0.0256, "natural_abundance_percent": 0.038, "tests_on_radicals": {"with s-like spin": {"all_electron_a_in_HSE06_MHz": -275, "VASP's_error_percent": {"HSE06": 3, "r²SCAN": 15, "PBEsol": 6}}, "with pure p spin": {"all_electron_a_in_HSE06_MHz": -58.8, "VASP's_error_percent": {"HSE06": 5, "r²SCAN": 69, "PBEsol": 19}}, "VASP's_error_in_b_in_HSE06_percent": 2}}, "⁶⁹Ga": {"I": "3/2", "γ/2π_MHz/T": 10.248, "Q_barn": 0.171, "natural_abundance_percent": 60.108, "tests_on_radicals": {"with s-like spin": {"all_electron_a_in_HSE06_MHz": 1783, "VASP's_error_percent": {"HSE06": -1, "r²SCAN": -3, "PBEsol": 0}}, "with pure p spin": {"all_electron_a_in_HSE06_MHz": -310, "VASP's_error_percent": {"HSE06": 22, "r²SCAN": 31, "PBEsol": 5}}, "VASP's_error_in_b_in_HSE06_percent": -2}}, "¹³C": {"I": "1/2", "γ/2π_MHz/T": 10.708, "natural_abundance_percent": 1.07, "tests_on_radicals": {"with s-like spin": {"all_electron_a_in_HSE06_MHz": 288, "VASP's_error_percent": {"HSE06": 1, "r²SCAN": 9, "PBEsol": 5}}, "with pure p spin": {"all_electron_a_in_HSE06_MHz": 83.2, "VASP's_error_percent": {"HSE06": 5, "r²SCAN": 40, "PBEsol": 19}}, "VASP's_error_in_b_in_HSE06_percent": 3}}, "²⁹Si": {"I": "1/2", "γ/2π_MHz/T": -8.465, "natural_abundance_percent": 4.6832, "tests_on_radicals": {"with s-like spin": {"all_electron_a_in_HSE06_MHz": -416, "VASP's_error_percent": {"HSE06": 1, "r²SCAN": -5, "PBEsol": 2}}, "with pure p spin": {"all_electron_a_in_HSE06_MHz": -145, "VASP's_error_percent": {"HSE06": 3, "r²SCAN": -15, "PBEsol": 8}}, "VASP's_error_in_b_in_HSE06_percent": -1}}}, "about_the_shells": "No symmetry was imposed on the runs. The approximate point group has those of the crystal's operations that keep the nearby atoms within 0.07 Å (0.2 Å in a flexible network, if its bonds match), and the main spins and their couplings within 15%, in HSE06 or on a mesh if one was run. Spins and tensors are averaged over it, since the supercell and its k-point often have less symmetry than the defect. Where they split like nuclei by more than that, the group found is too low. A shell is the nuclei of one element that lie about as far from the defect's middle and whose principal values match within about 5% of the largest, by symmetry or by chance. Its values are their mean, and its place, neighbours and axis are those of one of them. Only the defect's own atoms, those with the most spin and the most strongly coupled are given, and none that lies nearly as close to the defect's image in the next cell. The values are for one frozen structure, whose spin can be gathered on fewer atoms than ESR finds. A real centre that hops or tunnels between like distortions shows their average, and one on another of the host's sites may differ.", "approximate_point_group": "Cs", "shells": [{"nucleus": "¹⁷O", "count": 1, "role": "the defect's own", "place_Å": "0.00 -0.75 -0.66", "from_the_nearest_atom_with_the_most_spin_Å": 1.35, "neighbours": "1 C at 1.35 Å, 1 Si at 1.65 Å and 1 Ga at 2.01 Å", "spin_on_each_atom": {"HSE06": 0.096, "DD-PBE0": 0.096, "r²SCAN": 0.095, "PBEsol": 0.097, "PBEsol on the mesh": 0.1}, "spin_in_its_sphere_in_HSE06": {"s": 0.003, "p": 0.068}, "isotropic_a_MHz": {"HSE06": -28.5, "DD-PBE0": -26.3, "r²SCAN": -39.0, "PBEsol": -21.3, "PBEsol on the mesh": -26.1}, "core's_part_of_a_in_HSE06_MHz": 12.5, "axial_b_MHz": {"HSE06": -17.6, "DD-PBE0": -17.4, "r²SCAN": -16.8, "PBEsol": -16.9, "PBEsol on the mesh": -17.6}, "principal_values_in_HSE06_MHz": [-63.6, -11.6, -10.2], "axis_of_b_in_HSE06": "0.00 0.78 0.63", "quadrupole_coupling_eQVzz/h_MHz": {"HSE06": 8.16, "DD-PBE0": 8.08, "r²SCAN": 8.01, "PBEsol": 7.74, "PBEsol on the mesh": 7.78}, "η_in_HSE06": 0.76}, {"nucleus": "⁶⁹Ga", "count": 1, "role": "the defect's own", "caution": "Some of these results are doubtful; see the notes after them.", "place_Å": "0.00 0.75 0.66", "from_the_nearest_atom_with_the_most_spin_Å": 2.45, "neighbours": "3 C at 1.94 to 1.96 Å and 1 O at 2.01 Å", "spin_on_each_atom": {"HSE06": 0.008, "DD-PBE0": 0.009, "r²SCAN": 0.006, "PBEsol": 0.013, "PBEsol on the mesh": 0.014}, "spin_in_its_sphere_in_HSE06": {"s": -0.002, "p": -0.008, "d": 0.013}, "isotropic_a_MHz": {"HSE06": -32.4, "DD-PBE0": -26.7, "r²SCAN": -34.1, "PBEsol": -9.01, "PBEsol on the mesh": -17.4}, "axial_b_MHz": {"HSE06": 4.24, "DD-PBE0": 4.41, "r²SCAN": 4.87, "PBEsol": 4.64, "PBEsol on the mesh": 5.09}, "principal_values_in_HSE06_MHz": [-38.4, -34.8, -23.9], "axis_of_b_in_HSE06": "0.00 0.39 0.92", "quadrupole_coupling_eQVzz/h_MHz": {"HSE06": 90.0, "DD-PBE0": 89.3, "r²SCAN": 89.4, "PBEsol": 87.2, "PBEsol on the mesh": 86.9}, "η_in_HSE06": 0.11, "notes_on_the_results": {"caution": ["Between the one k-point and the mesh, PBEsol differs by over a third in this shell's largest hyperfine coupling, so every method is rough there."]}}, {"nucleus": "¹³C", "count": 1, "role": "the one with the most spin in HSE06", "place_Å": "0.00 -1.67 0.33", "neighbours": "1 O at 1.35 Å and 2 Si at 1.81 Å", "spin_on_each_atom": {"HSE06": 0.662, "DD-PBE0": 0.643, "r²SCAN": 0.66, "PBEsol": 0.588, "PBEsol on the mesh": 0.582}, "spin_in_its_sphere_in_HSE06": {"s": 0.023, "p": 0.354}, "isotropic_a_MHz": {"HSE06": 79.8, "DD-PBE0": 71.3, "r²SCAN": 131, "PBEsol": 57.6, "PBEsol on the mesh": 55.9}, "core's_part_of_a_in_HSE06_MHz": -76.4, "axial_b_MHz": {"HSE06": 66.6, "DD-PBE0": 65.1, "r²SCAN": 69.0, "PBEsol": 58.8, "PBEsol on the mesh": 58.2}, "principal_values_in_HSE06_MHz": [213, 14.9, 11.5], "axis_of_b_in_HSE06": "0.00 0.74 0.67"}, {"nucleus": "²⁹Si", "count": 1, "place_Å": "0.00 -1.20 -2.25", "from_the_nearest_atom_with_the_most_spin_Å": 2.63, "neighbours": "1 O at 1.65 Å and 3 C at 1.84 to 1.85 Å", "spin_on_each_atom": {"HSE06": 0.015, "DD-PBE0": 0.015, "r²SCAN": 0.015, "PBEsol": 0.016, "PBEsol on the mesh": 0.016}, "spin_in_its_sphere_in_HSE06": {"s": 0.006, "p": 0.009, "d": 0.004}, "isotropic_a_MHz": {"HSE06": -56.5, "DD-PBE0": -58.2, "r²SCAN": -60.1, "PBEsol": -62.1, "PBEsol on the mesh": -59.4}, "axial_b_MHz": {"HSE06": -4.08, "DD-PBE0": -4.09, "r²SCAN": -4.01, "PBEsol": -3.91, "PBEsol on the mesh": -4.23}, "principal_values_in_HSE06_MHz": [-64.7, -52.5, -52.4], "axis_of_b_in_HSE06": "0.00 0.13 0.99"}, {"nucleus": "¹³C", "count": 1, "place_Å": "0.00 0.46 2.61", "from_the_nearest_atom_with_the_most_spin_Å": 3.11, "neighbours": "3 Si at 1.86 to 1.88 Å and 1 Ga at 1.96 Å", "spin_on_each_atom": {"HSE06": 0.048, "DD-PBE0": 0.049, "r²SCAN": 0.049, "PBEsol": 0.053, "PBEsol on the mesh": 0.056}, "spin_in_its_sphere_in_HSE06": {"s": 0.005, "p": 0.026}, "isotropic_a_MHz": {"HSE06": 28.2, "DD-PBE0": 27.8, "r²SCAN": 31.4, "PBEsol": 28.1, "PBEsol on the mesh": 29.2}, "core's_part_of_a_in_HSE06_MHz": -4.79, "axial_b_MHz": {"HSE06": 4.88, "DD-PBE0": 5.0, "r²SCAN": 5.13, "PBEsol": 5.27, "PBEsol on the mesh": 5.51}, "principal_values_in_HSE06_MHz": [38.0, 23.4, 23.2], "axis_of_b_in_HSE06": "0.00 0.33 0.95"}, {"nucleus": "²⁹Si", "count": 2, "place_Å": "-1.66 -2.31 0.73", "from_the_nearest_atom_with_the_most_spin_Å": 1.81, "neighbours": "4 C at 1.81 to 1.88 Å", "spin_on_each_atom": {"HSE06": 0.008, "DD-PBE0": 0.009, "r²SCAN": 0.004, "PBEsol": 0.013, "PBEsol on the mesh": 0.013}, "spin_in_its_sphere_in_HSE06": {"s": -0.004, "p": -0.011, "d": 0.012}, "isotropic_a_MHz": {"HSE06": 32.6, "DD-PBE0": 29.6, "r²SCAN": 33.9, "PBEsol": 23.8, "PBEsol on the mesh": 23.6}, "axial_b_MHz": {"HSE06": 0.89, "DD-PBE0": 0.75, "r²SCAN": 1.01, "PBEsol": 0.59, "PBEsol on the mesh": 0.6}, "principal_values_in_HSE06_MHz": [34.3, 32.2, 31.1], "axis_of_b_in_HSE06": "0.78 0.59 -0.23"}, {"nucleus": "¹³C", "count": 2, "place_Å": "1.56 -4.00 -0.01", "from_the_nearest_atom_with_the_most_spin_Å": 2.83, "neighbours": "4 Si at 1.86 to 1.90 Å", "spin_on_each_atom": {"HSE06": 0.035, "DD-PBE0": 0.036, "r²SCAN": 0.037, "PBEsol": 0.04, "PBEsol on the mesh": 0.039}, "spin_in_its_sphere_in_HSE06": {"s": 0.004, "p": 0.018}, "isotropic_a_MHz": {"HSE06": 20.6, "DD-PBE0": 20.0, "r²SCAN": 22.7, "PBEsol": 19.0, "PBEsol on the mesh": 19.9}, "core's_part_of_a_in_HSE06_MHz": -3.46, "axial_b_MHz": {"HSE06": 3.79, "DD-PBE0": 3.89, "r²SCAN": 4.02, "PBEsol": 4.11, "PBEsol on the mesh": 4.08}, "principal_values_in_HSE06_MHz": [28.2, 17.0, 16.7], "axis_of_b_in_HSE06": "-0.36 0.92 0.16"}, {"nucleus": "²⁹Si", "count": 2, "place_Å": "3.09 -4.87 0.61", "from_the_nearest_atom_with_the_most_spin_Å": 4.46, "neighbours": "4 C at 1.86 to 1.89 Å", "spin_on_each_atom": {"HSE06": 0.008, "DD-PBE0": 0.008, "r²SCAN": 0.008, "PBEsol": 0.009, "PBEsol on the mesh": 0.008}, "spin_in_its_sphere_in_HSE06": {"s": 0.001, "p": 0.004, "d": 0.001}, "isotropic_a_MHz": {"r²SCAN": -13.6, "PBEsol": -14.4, "PBEsol on the mesh": -11.2}, "axial_b_MHz": {"HSE06": -1.46, "DD-PBE0": -1.51, "r²SCAN": -1.58, "PBEsol": -1.62, "PBEsol on the mesh": -1.55}, "principal_values_in_HSE06_MHz": [-14.8, -10.5, -10.3], "axis_of_b_in_HSE06": "0.83 -0.37 0.42"}], "agreement_between_methods": {"about": "Each is against HSE06. The overlap is 1 − Σ|s − s′|/Σ(|s| + |s′|) over all atoms, and is 1 where their spins are the same. The counts and the mean are over the shells above that have a principal value of 5 MHz or more in HSE06, and the mean is of the changes' sizes, in the principal value whose axis lies nearest to that of HSE06's largest.", "DD-PBE0": {"overlap_of_the_atoms'_spins": 0.98, "shells_with_the_same_sign_of_a": "8 of 8", "same_strongest_shell": true, "mean_change_in_the_largest_principal_value_percent": 6}, "r²SCAN": {"overlap_of_the_atoms'_spins": 0.99, "shells_with_the_same_sign_of_a": "8 of 8", "same_strongest_shell": true, "mean_change_in_the_largest_principal_value_percent": 11}, "PBEsol": {"overlap_of_the_atoms'_spins": 0.93, "shells_with_the_same_sign_of_a": "8 of 8", "same_strongest_shell": true, "mean_change_in_the_largest_principal_value_percent": 19}}, "host_crystal": {"space_group": "P6_3mc", "primitive_cell_Å": ["3.0779 0.0000 0.0000", "-1.5390 2.6655 0.0000", "0.0000 0.0000 10.0772"], "supercell_matrix": [[0, 4, 0], [2, -1, -1], [-5, -2, 0]], "nearest_image_Å": 12.3}, "run_times": ["a rough start in PBEsol or PBEsol+U, an HSE06 relaxation, and the couplings in HSE06 and then in the three other methods, and in PBEsol on a mesh, in VASP (161 atoms): 5,650 s on 16 vCPUs (AMD EPYC)."]}